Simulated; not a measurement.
{"material": "amorphous In₃₀Si₂₈Ga₂₂Zn₂₀ oxide", "family": "amorphous oxide semiconductors", "design": {"base": "Zn", "second": "Ga", "second_percent": 22, "third": "Si", "third_percent": 28, "fourth": "In", "fourth_percent": 30}, "nominal_atomic_percent": {"Ga": 8.66, "In": 11.81, "O": 60.63, "Si": 11.02, "Zn": 7.87}, "method": "One cell of this glass, which learned potentials quenched from the melt and DFT then relaxed. One cell's values scatter about the glass's. Springs kept the hot anions from pairing. So fast a quench leaves more disorder than a real glass has, and the composition may really crystallise or unmix. VASP then calculated the cells in r²SCAN+rVV10 at one k-point, without spin. A cell counts as relaxed if no force is over 0.15 eV/Å. A learned potential proposes how the ions follow a strain or a field, and directions in which it slides are pinned. That can leave one cell's modulus a fifth too high. The moduli are Voigt's averages, an upper bound. Neighbours are counted within 1.32 times the cation's usual distance to its three nearest anions, and their means are over the cations. The mean bond length averages each kind of bond's median. The formation energy is from the elements' crystals and molecules, whose runs had their own cutoff and k-meshes, with no correction. The electrons' responses are plain r²SCAN's. The spectrum is of independent electrons on a finer mesh, with the empty bands raised by HSE06's shift. Tauc's line is fitted where α is 30,000 to 200,000 per cm, and no gap is given where it ends well below the cells' lowest transitions. The index is at 633 nm, from ε∞ in a finite field, with that spectrum's dispersion.", "check_against_measurements": {"summary": "Against measurements on dense films and bulk glasses of oxides and oxynitrides, this method's mean error, and its root-mean-square error in a change, were: density 1% low and 5% (45 cases); Young's modulus 18% low and 21% (29 cases); index 1% high and 3% (34 cases); dielectric constant κ 3% low and 37% (76 cases); Tauc gap 13% low and 23% (31 cases, and 1 with no value). Over amorphous materials of all sorts, they were 1% high and 2% for 50 bond lengths, and 1% high and 13% for 53 coordination numbers. No formation energy or thermal conductivity was compared.", "properties": {"density": {"bar": "met", "least_change_taken_as_resolved": "12%"}, "Young's modulus": {"bar": "missed, with an error in a change of 21% (23% among films), against a bar of 11% and 64% for predicting no change", "least_change_taken_as_resolved": "26%"}, "refractive index": {"bar": "missed, with an error in a change of 4.1% among films, against a bar of 3.5% and 19% for predicting no change", "least_change_taken_as_resolved": "7%"}, "dielectric constant κ": {"bar": "missed, with an error in a change of 37% (45% among films), against a bar of 15% and 90% for predicting no change", "least_change_taken_as_resolved": "57%"}, "mean bond length": {"bar": "missed, with an error in a change of 2.7% among films, against a bar of 2% and 22% for predicting no change", "least_change_taken_as_resolved": "4%"}, "mean coordination number": {"bar": "missed, with an error in a change of 13% (15% among films), against a bar of 10% and 69% for predicting no change", "least_change_taken_as_resolved": "17%"}}}, "atoms_in_the_cell": {"Ga": 9, "In": 11, "O": 59, "Si": 11, "Zn": 7}, "density_g_per_cm3": 4.794, "youngs_modulus_gpa": 104.119, "mean_coordination": 4.684, "mean_bond_length_angstrom": 1.935, "formation_energy_ev_per_atom": -2.183, "static_dielectric_constant": 9.324, "refractive_index": 1.815, "bulk_modulus_gpa": 85.913, "shear_modulus_gpa": 40.107, "electronic_dielectric_constant": 3.203, "hse06_gap_between_levels_at_gamma_ev": 3.521, "failures": [], "structure_from_the_learned_potential": {"cubic_cell_side_angstrom": 10.802, "positions_angstrom": {"Ga": [[1.757, 5.812, 0.053], [7.257, 7.837, 1.01], [10.712, 0.325, 8.389], [8.96, 0.768, 5.964], [7.204, 7.425, 8.65], [6.649, 2.396, 4.679], [5.954, 5.163, 0.096], [3.065, 7.46, 4.498], [6.53, 5.07, 2.903]], "In": [[0.077, 8.772, 5.536], [9.208, 4.501, 10.657], [7.38, 2.165, 1.445], [2.947, 0.312, 8.249], [7.113, 10.168, 3.161], [5.917, 10.522, 6.827], [2.042, 8.924, 10.353], [6.081, 10.368, 10.519], [0.83, 2.505, 5.944], [3.739, 0.81, 1.201], [6.733, 7.665, 5.618]], "O": [[4.076, 4.129, 7.59], [0.314, 4.31, 4.837], [0.566, 7.24, 10.211], [7.167, 1.115, 5.928], [9.713, 6.023, 3.226], [2.138, 10.002, 1.334], [3.088, 7.292, 0.154], [3.788, 10.534, 10.109], [9.149, 7.692, 8.728], [1.09, 9.304, 3.819], [10.76, 6.699, 6.171], [8.166, 2.545, 10.265], [3.443, 6.786, 8.01], [4.46, 4.205, 0.336], [7.311, 4.328, 1.215], [4.373, 1.403, 7.179], [6.176, 9.528, 4.878], [4.784, 4.527, 2.98], [8.326, 8.369, 2.435], [4.501, 7.3, 5.697], [5.593, 1.393, 0.582], [0.674, 1.544, 4.01], [6.707, 0.584, 8.797], [7.471, 3.906, 4.033], [5.438, 3.344, 5.659], [5.839, 9.249, 1.604], [7.191, 3.1, 7.922], [6.833, 8.469, 10.144], [3.289, 0.181, 3.295], [7.456, 6.176, 6.965], [1.81, 6.189, 4.266], [8.954, 8.109, 4.896], [1.86, 5.028, 6.756], [9.529, 2.575, 5.751], [6.703, 8.689, 7.425], [2.232, 8.232, 6.05], [6.398, 5.783, 9.273], [2.495, 5.236, 1.775], [2.219, 4.866, 9.378], [9.072, 1.393, 8.006], [1.332, 9.832, 8.664], [8.078, 0.108, 0.973], [9.775, 9.057, 0.189], [9.1, 0.267, 4.104], [7.194, 6.552, 3.853], [10.506, 0.194, 1.902], [3.095, 2.664, 2.014], [6.452, 1.375, 3.175], [9.382, 2.48, 2.581], [3.369, 8.37, 2.998], [1.246, 1.53, 7.712], [0.208, 4.85, 0.77], [10.317, 0.612, 10.155], [2.869, 2.742, 5.473], [5.972, 6.516, 1.413], [10.188, 10.359, 6.668], [4.093, 9.436, 7.451], [9.696, 4.698, 8.615], [8.76, 6.653, 0.259]], "Si": [[2.889, 5.232, 8.012], [4.16, 2.867, 6.471], [7.71, 1.865, 8.837], [10.134, 1.138, 3.154], [9.657, 10.629, 0.567], [3.739, 4.172, 1.786], [3.599, 7.994, 6.93], [8.695, 7.221, 3.563], [0.972, 5.618, 5.538], [9.792, 7.633, 10.237], [2.342, 9.695, 2.919]], "Zn": [[2.602, 1.923, 3.721], [0.66, 5.364, 2.595], [9.105, 3.437, 7.395], [9.421, 6.213, 7.463], [9.363, 3.922, 3.985], [4.428, 7.795, 1.42], [6.27, 4.721, 7.591]]}}, "structure_relaxed_by_dft": {"cubic_cell_side_angstrom": 10.764, "positions_angstrom": {"Ga": [[1.748, 5.764, 0.088], [7.241, 7.823, 1.016], [10.676, 0.325, 8.361], [8.926, 0.8, 5.954], [7.194, 7.405, 8.606], [6.616, 2.43, 4.675], [5.933, 5.148, 0.055], [3.112, 7.462, 4.496], [6.511, 5.083, 2.864]], "In": [[0.096, 8.756, 5.526], [9.2, 4.458, 10.676], [7.332, 2.161, 1.439], [2.932, 0.302, 8.208], [7.074, 10.152, 3.161], [5.89, 10.487, 6.807], [2.037, 8.848, 10.269], [6.044, 10.329, 10.481], [0.84, 2.532, 5.935], [3.677, 0.82, 1.156], [6.728, 7.654, 5.598]], "O": [[3.989, 4.082, 7.58], [0.344, 4.3, 4.697], [0.568, 7.175, 10.174], [7.127, 1.132, 5.914], [9.715, 6.047, 3.218], [2.099, 9.928, 1.28], [3.106, 7.231, 0.107], [3.767, 10.5, 10.061], [9.136, 7.675, 8.689], [1.057, 9.229, 3.769], [10.756, 6.672, 6.138], [8.151, 2.524, 10.243], [3.259, 6.709, 7.959], [4.447, 4.175, 0.318], [7.298, 4.321, 1.191], [4.352, 1.372, 7.107], [6.102, 9.5, 4.854], [4.79, 4.442, 2.973], [8.328, 8.389, 2.426], [4.508, 7.254, 5.748], [5.554, 1.385, 0.587], [0.663, 1.533, 4.027], [6.669, 0.587, 8.767], [7.444, 3.933, 4.02], [5.448, 3.403, 5.709], [5.826, 9.214, 1.606], [7.169, 3.115, 7.92], [6.827, 8.451, 10.103], [3.244, 0.173, 3.236], [7.467, 6.151, 6.914], [1.921, 6.125, 4.322], [8.926, 8.111, 4.901], [1.703, 4.85, 6.786], [9.504, 2.621, 5.748], [6.759, 8.702, 7.386], [2.249, 8.295, 6.008], [6.304, 5.794, 9.182], [2.526, 5.25, 1.805], [2.162, 4.752, 9.401], [9.04, 1.395, 7.983], [1.321, 9.764, 8.591], [8.063, 0.113, 0.961], [9.778, 9.029, 0.179], [9.044, 0.287, 4.094], [7.178, 6.57, 3.816], [10.485, 0.192, 1.912], [3.035, 2.659, 1.969], [6.413, 1.394, 3.177], [9.343, 2.481, 2.558], [3.359, 8.331, 2.96], [1.256, 1.532, 7.687], [0.223, 4.794, 0.836], [10.336, 0.63, 10.135], [2.876, 2.742, 5.416], [5.953, 6.486, 1.405], [10.164, 10.342, 6.636], [4.103, 9.351, 7.525], [9.67, 4.705, 8.639], [8.723, 6.625, 0.258]], "Si": [[2.776, 5.134, 8.012], [4.139, 2.86, 6.446], [7.674, 1.864, 8.815], [10.094, 1.143, 3.15], [9.648, 10.599, 0.569], [3.734, 4.145, 1.773], [3.556, 7.951, 6.946], [8.69, 7.237, 3.551], [0.978, 5.564, 5.509], [9.764, 7.6, 10.202], [2.306, 9.637, 2.867]], "Zn": [[2.578, 1.918, 3.686], [0.703, 5.301, 2.653], [9.085, 3.461, 7.404], [9.423, 6.19, 7.44], [9.324, 3.929, 3.954], [4.413, 7.767, 1.388], [6.237, 4.706, 7.487]]}}, "run_times": ["melt and quench on the learned potential PET-MAD-S 1.6 (with VASP's single points, to correct its pressure), 6 runs (97 to 104 atoms): 2,136 to 4,753 s each on 16 vCPUs (AMD EPYC, Intel Xeon).", "r²SCAN+rVV10 relaxation in VASP, 6 runs (97 to 104 atoms): 894 to 3,246 s each on 16 vCPUs (AMD EPYC, Intel Xeon).", "r²SCAN response to a field in VASP, 4 runs (97 to 99 atoms): 988 to 3,416 s each on 16 vCPUs (AMD EPYC, Intel Xeon).", "r²SCAN+rVV10 force constants in VASP, 4 runs (97 to 99 atoms): 1,271 to 2,488 s each on 16 vCPUs (AMD EPYC, Intel Xeon).", "r²SCAN+rVV10 elastic constants in VASP, 6 runs (97 to 104 atoms): 2,048 to 3,953 s each on 16 vCPUs (AMD EPYC, Intel Xeon).", "HSE06 levels in VASP, 4 runs (97 to 99 atoms): 315 to 805 s each on 16 vCPUs (AMD EPYC, Intel Xeon).", "r²SCAN optical spectrum in VASP, 4 runs (97 to 99 atoms): 1,368 to 2,299 s each on 16 vCPUs (AMD EPYC, Intel Xeon)."]}